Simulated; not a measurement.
{"formula": "Y6As3P2S", "space_group": "C2/m", "property": "electric field gradients and quadrupole couplings", "method": {"name": "r²SCAN", "program": "dft", "known_error": "In our tests on 74 crystals, 83 quadrupole couplings of various elements lay typically 10% from the measured ones, and within 25% four times in five, though small ones can be far off."}, "notes": ["The gradients are for atoms at rest. Vzz is the tensor's principal value of largest size. A coupling is the size of eQVzz/h, for the isotope's tabulated quadrupole moment Q (Stone, IAEA, INDC(NDS)-0833, 2021). A site's number counts its element's sites in the structure's order."], "caution": "Some of these results are doubtful; see the notes after them.", "values": {"sites": {"Y1": {"Vzz_1e21_V_per_m2": 3.81, "asymmetry": 0.01}, "Y2": {"Vzz_1e21_V_per_m2": 0.16, "asymmetry": 0.19}, "Y3": {"Vzz_1e21_V_per_m2": -4.13, "asymmetry": 0.12}, "As1": {"Vzz_1e21_V_per_m2": -0.93, "asymmetry": 0.58, "Vzz_axis": "along b", "isotope": "75As", "quadrupole_coupling_size_MHz": 6.98, "highest_NQR_line_MHz": 3.68}, "As2": {"Vzz_1e21_V_per_m2": 0.89, "asymmetry": 0.77, "Vzz_axis": "at 55° to its shortest bond (to Y)", "isotope": "75As", "quadrupole_coupling_size_MHz": 6.66, "highest_NQR_line_MHz": 3.64}, "P": {"Vzz_1e21_V_per_m2": -0.41, "asymmetry": 0.69}, "S": {"Vzz_1e21_V_per_m2": 0.79, "asymmetry": 0.82, "isotope": "33S", "quadrupole_coupling_size_MHz": 1.33, "highest_NQR_line_MHz": 0.734}}}, "structure": {"cell": {"a": 17.652, "b": 4.053, "c": 8.101, "beta": 103.26}, "sites": [["Y", "4i", 0.1675, 0, 0.5883], ["Y", "4i", 0.1684, 0, 0.08], ["Y", "4i", 0.4983, 0, 0.2474], ["As", "2a", 0, 0, 0], ["As", "4i", 0.3348, 0, 0.6658], ["P", "4i", 0.3342, 0, 0.1685], ["S", "2c", 0, 0, 0.5]], "relaxed_in": "r²SCAN", "starting_structure": "a calculated one from the Alexandria database"}, "ground_state": {"method": "r²SCAN", "program": "dft", "energy_above_hull_meV_per_atom": 8, "magnetic_order": "none"}, "notes_on_the_results": {"notes": ["At As1, a coarser mesh of k-points changes the gradient by 8%.", "By Löwdin's projections, As1's p orbital along the axis of Vzz holds 1.36 electrons, and the two across it 1.36 each on average; As2's p orbital along the axis of Vzz holds 1.36 electrons, and the two across it 1.36 each on average. These counts move charge from anions to cations, so they compare only between sites with like neighbours, and to about 0.03 electron. In our tests an imbalance of under 0.2 electron followed the gradient poorly.", "At Y1, Y2, Y3, P and S, a coarser mesh of k-points may change the gradient by up to a quarter, or by 0.04 × 10²¹ V/m² where it is small.", "Where the asymmetry is near 1, Vzz's sign and axis say little."]}, "run_times": {"this_property": ["r²SCAN single point with electric field gradients, 2 runs (12 atoms): 12 s (288 k-points) and 26 s (756 k-points) on 16 vCPUs (AMD EPYC).", "r²SCAN single point (12 atoms, 288 k-points): 17 s on 16 vCPUs (AMD EPYC).", "Together these used 15 vCPU-minutes."]}}